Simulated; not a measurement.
{"formula": "WFeNi2", "space_group": "I4/mmm", "property": "magnetocrystalline anisotropy and orbital moments", "method": {"name": "r²SCAN with spin–orbit coupling, in the projected form, by second variation, summed by tetrahedra", "program": "dft", "known_error": "On 20 ferromagnetic metals in our tests, given their measured structures and orders, it had the measured easy direction for 16 and the anisotropy constant within a factor of two for 10, but another order can reverse its sign. r²SCAN has no unique form for spins that can tilt. On 60 random magnets with small cells, in the DFT code but with smearing, older PAW data and coarser k-meshes, the spin–orbit part in its multicollinear form, which we trust less, differed from the projected form's by a median of 21%, and had the other sign for 6. In the projected form, second variation came within 10% of self-consistent runs for 56 of the 58 of those that had both."}, "notes": ["The anisotropy field is 2K/M, the magnetic hardness is √(K/μ₀M²), and the bound on the energy product is for a coercivity as large as that field.", "With so heavy an element, second variation can be a third off a self-consistent result.", "The anisotropy is for 0 K, and includes the dipolar energy. We haven't tested the orbital moments against measurements.", "The remaining notes are on the crystal's structure and ground state.", "r²SCAN puts the magnetic metals Cr, Fe and Co too low in energy beside many of their compounds, so one that has been made can seem unstable, most of all where that element is among its competing phases.", "r²SCAN can give a metal moments that are too large, or that the real one lacks, and can choose the wrong order."], "structure": {"cell": {"a": 3.611, "c": 7.33}, "sites": [["W", "2a", 0, 0, 0], ["Fe", "2b", 0, 0, 0.5], ["Ni", "4d", 0, 0.5, 0.25]], "relaxed_in": "r²SCAN", "starting_structure": "a calculated one from the Alexandria database"}, "values": {"anisotropy_constant_MJ_per_m3": 9.28, "anisotropy_energy_meV_per_magnetic_atom": 2.8, "easy_axis": "c", "direction_is_clear_of_the_k_point_error": true, "anisotropy_field_T": 55, "magnetic_hardness_parameter": 8.03, "bound_on_the_energy_product_kJ_per_m3": 36, "spin_magnetisation_T": 0.43, "orbital_moments_μB": {"spins along c": {"W": 0.033, "Fe": 0.088, "Ni": 0.012}, "spins along a": {"W": 0.002, "Fe": 0.043, "Ni": 0.017}}}, "ground_state": {"method": "r²SCAN", "program": "dft", "energy_above_hull_meV_per_atom": 156, "magnetic_order": "ferromagnetic"}, "notes_on_the_results": {"notes": ["Spin–orbit coupling is added to the collinear state by second variation. In r²SCAN the spin moments within atomic spheres are W −0.37, Fe 2.55, Ni −0.13 μB. The magnetic atoms are taken to be those of Fe.", "The easy axis is c. Spins at right angles to it, along a, cost 2.77 meV per magnetic atom more, so K = 9.28 MJ/m³, to within about 0.29 from the k-points and how they are summed.", "In meV per magnetic atom, the energy along a less that along c is made of +2.59 from spin–orbit coupling in second variation with smearing, +0.17 from removing the smearing and +0.01 from the dipolar fields between the atoms (without a sample's shape). Half the change in each element's spin–orbit energy is W +2.36, Fe +0.20, Ni +0.04. That splits what two elements cause together equally between them, and would add up to the first part if second order were exact.", "Orbital moments are means over a site's atoms, projected on orthogonalised (Löwdin) atomic orbitals, in second variation, and positive where parallel to the atom's spin.", "The dipolar part is summed over the spin density of the run without spin–orbit coupling. It leaves out each atom's field on itself, taking an atom to be all the points that lie nearest to it.", "In its projected form, r²SCAN sees the spin density only along the direction that is being tested, so a tilt of the spins away from that direction has no exchange field.", "The finest k-mesh has 6,912 points. The directions' energies are summed on it by tetrahedra, which have no smearing but converge more slowly with the k-mesh. The density, the spin and orbital moments and the elements' shares have a Gaussian smearing of 0.1 eV. The PAW data and the cutoff, of 561 eV, are the defaults of the DFT code."]}, "run_times": {"this_property": ["r²SCAN single point (4 atoms, 864 k-points, spin-polarised): 14 s on 4 vCPUs (Intel Xeon).", "NumPy and SciPy, dipolar sum over the spin density: 2 s on 4 vCPUs (Intel Xeon).", "r²SCAN single point with force-theorem magnetic anisotropy, continued from the converged state (4 atoms, 864 k-points, 6,912-point k-mesh for the non-self-consistent bands, spin-polarised): 92 s on 4 vCPUs (Intel Xeon).", "Together these used 7.2 vCPU-minutes."]}}